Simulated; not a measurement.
{"formula": "AcS2", "space_group": "P2_1/c", "property": "effective masses", "method": {"name": "r²SCAN+rVV10 without spin–orbit coupling or phonons, as the bare bands' conductivity masses, averaged over each edge's carriers at 300 K", "program": "The DFT code and BoltzTraP2 26.3.1", "known_error": "In our tests against HSE06 with spin–orbit coupling, r²SCAN's mean masses were 8% off for the electrons of 12 semiconductors and 13% off for the holes of nine, which were mostly too light."}, "notes": ["A carrier's mass is the harmonic mean over directions.", "The distance to the next band is the least at one k-point, among the states within 0.1 eV of the edge.", "Spin–orbit coupling splits a degenerate valence top, and can make the holes' density-of-states mass lighter.", "Coordinates of k are in the reciprocal axes of the conventional cell.", "The remaining notes are on the crystal's structure and ground state.", "The gap in r²SCAN+rVV10 is typically 20 to 30% too narrow, by our tests."], "structure": {"cell": {"a": 8.439, "b": 4.268, "c": 8.426, "beta": 90.43}, "sites": [["Ac", "4e", 0.2236, 0.2098, 0.1321], ["S", "4e", 0.1352, 0.7368, 0.3752], ["S", "4e", 0.4986, 0.6483, 0.1019]], "relaxed_in": "r²SCAN+rVV10", "starting_structure": "a calculated one from the Alexandria database"}, "values": {"electron_mass_mₑ": 0.4, "electron_masses_by_direction_mₑ": {"at 3° from c": 0.34, "along b": 0.36, "at 3° from the normal to the bc plane": 0.58}, "electron_density_of_states_mass_mₑ": 0.41, "effective_density_of_conduction_states_at_300_K_per_cm3": 6.6e+18, "conduction_bottom_at": "Γ", "distance_to_the_next_conduction_band_eV": 1.0, "hole_mass_mₑ": 0.64, "hole_masses_by_direction_mₑ": {"along c": 0.37, "along b": 0.55, "along a": 5.7}, "hole_density_of_states_mass_mₑ": 1.9, "effective_density_of_valence_states_at_300_K_per_cm3": 6.6e+19, "valence_top_at": "zone-boundary point k = (0.5, 0.5, −0.5)", "distance_to_the_next_valence_band_eV": 0.0}, "ground_state": {"method": "r²SCAN+rVV10", "program": "dft", "energy_above_hull_meV_per_atom": 0, "magnetic_order": "none"}, "notes_on_the_results": {"notes": ["Two bands meet at the valence top, to within 5 meV."]}, "run_times": {"this_property": ["r²SCAN+rVV10 single point with band energies, 6 runs (12 atoms, 36 k-points): from 7 s (bands at 59 k-points) to 74 s (bands at 281 k-points) on 16 vCPUs, summing to 3.2 min.", "r²SCAN+rVV10 single point with band energies (12 atoms, 36 k-points, bands at 1 k-point): 23 s on 4 vCPUs (Intel Xeon).", "BoltzTraP2, band interpolation and Boltzmann transport (12 atoms, 3 bands, 811 irreducible k-points): 22 s on 4 vCPUs (Intel Xeon).", "Together these used 54 vCPU-minutes."]}}